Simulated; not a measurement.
{"formula": "PtBi2Te", "space_group": "Pnma", "property": "plasma frequency and Fermi velocity", "method": {"name": "r²SCAN+rVV10", "program": "The DFT code and BoltzTraP2 26.3.1", "known_error": "In our tests on 28 metals, its plasma frequencies missed the measured ones by 13% in the median and were mostly too high, most of all in the magnets Fe and FeSn, at 1.7 and 2.6 times the measured."}, "notes": ["BoltzTraP2 interpolated the bands from 1512 irreducible k-points. The sums over the Fermi surface are at 300 K, without spin–orbit coupling. The plasma frequency is Drude's, unscreened. All electrons are taken to have one mean free path λ, which isn't calculated. Correlations that make electrons heavier are left out."], "values": {"plasma_frequency_eV": 3.02, "rms_fermi_velocity_1e5_m_per_s": 5.98, "resistivity_times_mean_free_path_1e-16_ohm_m2": 34.8, "lowest_plasma_frequency_eV": 2.72, "highest_plasma_frequency_eV": 3.41, "resistivity_times_mean_free_path_along_best_axis_1e-16_ohm_m2": 28.3, "resistivity_times_mean_free_path_along_worst_axis_1e-16_ohm_m2": 42.1}, "structure": {"cell": {"a": 6.691, "b": 7.686, "c": 8.294}, "sites": [["Pt", "4c", 0.1803, 0.25, 0.0739], ["Bi", "8d", 0.1408, 0.5292, 0.8319], ["Te", "4c", 0.048, 0.25, 0.5583]], "relaxed_in": "r²SCAN+rVV10", "starting_structure": "a calculated one from the Alexandria database"}, "ground_state": {"method": "r²SCAN+rVV10", "program": "dft", "energy_above_hull_meV_per_atom": 130, "magnetic_order": "none"}, "notes_on_the_results": {"notes": ["The plasma frequency is 3.41 eV along c, 2.89 along b and 2.72 along a, with a root mean square of 3.02. On their own k-mesh, these sums have 0.26 states per eV and atom at the Fermi level.", "The resistivity times λ is 28.3 × 10⁻¹⁶ Ω m² along c, 36.9 along b and 42.1 along a, with a harmonic mean of 34.8."]}, "run_times": {"this_property": ["r²SCAN+rVV10 single point with band energies, 10 runs (16 atoms, 120 k-points): from 21 s (bands at 39 k-points) to 3.4 min (bands at 756 k-points) on 16 vCPUs (Intel Xeon), summing to 13 min.", "BoltzTraP2, band interpolation and Boltzmann transport, 5 runs (16 atoms): from 2 s (6 bands, 39 irreducible k-points) to 11 s (8 bands, 1,512 irreducible k-points) on 4 vCPUs (AMD EPYC), summing to 24 s.", "Together these used 3.6 vCPU-hours."]}}